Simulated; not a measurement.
{"formula": "HfZrMnRu", "space_group": "P4mm", "property": "magnetic ground state among collinear orders", "method": {"name": "r²SCAN", "program": "dft", "known_error": "On metals of V to Ni other than oxides and halides in our tests, it told rightly whether a magnet has a net moment or is an antiferromagnet in 82 of 96, made strong magnets' net moments 14% too large on average, and gave moments to 13 of 22 that have no magnetic order. Its competing phases and elements may have used any of our builds. Put on one zero, their energies agreed within 0.13 meV per atom in nine of ten, but about one magnetic run in fifty ended in another state."}, "notes": ["The moments are spins alone, and a site's is that within a sphere whose radius is about 0.4 of its atom's shortest bond.", "The values with spin–orbit coupling rest on a further run, with no atom moved and the spins started along c. All the others leave it out.", "Moments that are too large can reverse the polarisation's sign, as they do in iron.", "In our tests r²SCAN made most magnetic metals' net moments too large, a few by over half. A weak moment can be several times too large, and even a large one may not be real."], "caution": "Some of these results are doubtful; see the notes after them.", "values": {"magnetic_order": "ferromagnetic", "kind_of_order_is_decided_in_this_method": true, "net_moment_μB_per_formula_unit": 1.92, "magnetisation_T": 0.32, "site_moments_μB": {"Hf": -0.3, "Zr": -0.39, "Mn": 3.17, "Ru": 0.04}, "spin_polarisation_at_fermi_level_percent": -32, "with_spin_orbit": {"sizes_of_spin_moments_μB": {"Hf": 0.29, "Zr": 0.39, "Mn": 3.17}, "net_spin_moment_μB_per_formula_unit": 1.92}, "without_it_on_the_same_k_points": {"sizes_of_spin_moments_μB": {"Hf": 0.3, "Zr": 0.39, "Mn": 3.16}, "net_spin_moment_μB_per_formula_unit": 1.9}, "list_of_orders": [{"order": "parallel spins", "energy_meV_per_magnetic_atom": 0}, {"order": "spins opposed in none of the Mn–Mn pairs at 3.22 Å, none at 4.56 Å and half at 6.73 Å", "energy_meV_per_magnetic_atom": 26}, {"order": "spins opposed in none of the Mn–Mn pairs at 3.22 Å, none at 4.56 Å and all at 6.73 Å", "energy_meV_per_magnetic_atom": 39}, {"order": "spins opposed in half of the Mn–Mn pairs at 3.22 Å, all at 4.56 Å and none at 6.73 Å", "energy_meV_per_magnetic_atom": 166}, {"order": "spins opposed in all of the Mn–Mn pairs at 3.22 Å, none at 4.56 Å and none at 6.73 Å", "energy_meV_per_magnetic_atom": 322}]}, "structure": {"cell": {"a": 3.222, "c": 6.735}, "sites": [["Hf", "1a", 0, 0, 0], ["Zr", "1a", 0, 0, 0.5151], ["Mn", "1b", 0.5, 0.5, 0.2545], ["Ru", "1b", 0.5, 0.5, 0.7624]], "relaxed_in": "r²SCAN", "starting_structure": "a calculated one from the Alexandria database"}, "ground_state": {"method": "r²SCAN", "program": "dft", "energy_above_hull_meV_per_atom": 112}, "notes_on_the_results": {"notes": ["By their coarse meshes of k-points, the list's energies can be several meV off.", "The polarisation is averaged over about 0.1 eV, and is negative since it favours the minority spin.", "The opposed moments on Hf and Zr are too small to count in the order's name, and over 0.5 μB they would make it ferrimagnetic.", "This is the lowest state found from nine collinear starts. The list's distances and energies, per Mn, are from rougher runs with fewer k-points, on the structure relaxed from parallel spins. With the two compared states relaxed and with the full k-points, the best other state (spins opposed in none of the pairs at 3.22 Å, none at 4.56 Å and all at 6.73 Å) lies 23 meV per Mn higher. The list leaves out further states, from +230 up.", "The best other state, which lay at +39 meV per Mn in the rougher runs, has relaxed into a structure that differs from the ground state's by a strain of up to 2.3% and shifts of up to 0.02 Å. A start with parallel spins that is relaxed from there reaches no clearly lower form."]}}